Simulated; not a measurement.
{"formula": "SrNbO2N", "space_group": "Ima2", "property": "Seebeck coefficient against doping and temperature", "of": {"carriers": "holes"}, "method": {"name": "Boltzmann equation at a constant relaxation time, on r²SCAN's bands with spin–orbit coupling", "program": "The DFT code and BoltzTraP2 26.3.1", "known_error": "In our tests on 18 doped crystals with gaps under 1 eV in r²SCAN, it missed 76 measured coefficients by 24 μV/K in the median, and nine in ten by under 100."}, "notes": ["BoltzTraP2 interpolated the bands from 590 k-points that symmetry leaves distinct, and misses further points near the edges by about 1 meV.", "Each mass is that of one parabolic band with as many holes and the same conductivity or Seebeck coefficient. Those are of the holes alone, and count the undoped crystal's own among them.", "While one sign of carrier conducts, the coefficient depends on how the relaxation time changes with energy, and not on its length. The second set of values has scattering in proportion to the density of states, which in doped crystals missed measurements by more, nearly always falling short, and sometimes had the wrong sign.", "The highest power factor is sought among the dopings of 10¹⁷ to 10²¹ per cm³ that give the coefficient the carriers' own sign, and leave the Fermi level within 0.5 eV of the gap.", "Doping only moves the Fermi level in the static crystal's bands, which is crude at 10²¹ per cm³. Phonon drag and polarons are left out, and whether the crystal can be so doped or so heated isn't calculated."], "caution": "Some of these results are doubtful; see the notes after them.", "values": {"net_doping_per_cm3": [1e+18, 1e+19, 1e+20, 1e+21], "seebeck_coefficient_microvolt_per_K": {"300 K": [583, 385, 193, 40], "600 K": [651, 455, 258, 79], "900 K": [198, 479, 297, 111]}, "seebeck_coefficient_with_scattering_by_density_of_states_microvolt_per_K": {"300 K": [539, 344, 165, 28], "600 K": [618, 428, 234, 58], "900 K": [-126, 430, 272, 87]}, "seebeck_coefficient_by_axis_microvolt_per_K": {"a": {"300 K": [582, 385, 192, 40], "600 K": [651, 454, 257, 80], "900 K": [285, 484, 298, 113]}, "b": {"300 K": [593, 396, 204, 41], "600 K": [654, 462, 264, 73], "900 K": [-112, 456, 294, 96]}, "c": {"300 K": [513, 315, 124, 12], "600 K": [581, 388, 192, 47], "900 K": [-487, 354, 239, 80]}}, "conductivity_over_relaxation_time_1e18_per_ohm_m_s": {"300 K": [0.051, 0.51, 4.9, 39], "600 K": [0.045, 0.45, 4.5, 37], "900 K": [0.091, 0.42, 4.1, 35]}, "conductivity_over_relaxation_time_by_axis_1e18_per_ohm_m_s": {"a": {"300 K": [0.13, 1.3, 13, 100], "600 K": [0.12, 1.2, 12, 96], "900 K": [0.22, 1.1, 11, 91]}, "b": {"300 K": [0.018, 0.18, 1.8, 17], "600 K": [0.018, 0.17, 1.7, 15], "900 K": [0.055, 0.17, 1.6, 14]}, "c": {"300 K": [0.0015, 0.015, 0.11, 0.28], "600 K": [0.00079, 0.0077, 0.068, 0.28], "900 K": [0.0029, 0.0056, 0.048, 0.27]}}, "undoped_seebeck_coefficient_microvolt_per_K": {"600 K": -178, "900 K": -131}, "undoped_seebeck_coefficient_with_scattering_by_density_of_states_microvolt_per_K": {"600 K": -549, "900 K": -359}, "undoped_seebeck_coefficient_by_axis_microvolt_per_K": {"a": {"600 K": -54, "900 K": -30}, "b": {"600 K": -522, "900 K": -382}, "c": {"600 K": -515, "900 K": -678}}, "undoped_conductivity_over_relaxation_time_1e18_per_ohm_m_s": {"600 K": 0.0033, "900 K": 0.09}, "undoped_conductivity_over_relaxation_time_by_axis_1e18_per_ohm_m_s": {"a": {"600 K": 0.0073, "900 K": 0.2}, "b": {"600 K": 0.0025, "900 K": 0.069}, "c": {"600 K": 0.0001, "900 K": 0.0043}}, "undoped_carriers_of_each_sign_per_cm3": {"600 K": 2.7e+16, "900 K": 8.2e+17}, "fermi_level_below_the_valence_band_top_eV": {"300 K": [-0.11, -0.05, 0.02, 0.18], "600 K": [-0.28, -0.16, -0.03, 0.17], "900 K": [-0.43, -0.28, -0.1, 0.16]}, "conductivity_mass_in_electron_masses": {"300 K": [0.55, 0.56, 0.57, 0.72], "600 K": [0.62, 0.62, 0.63, 0.76], "900 K": [0.68, 0.69, 0.7, 0.8]}, "seebeck_mass_in_electron_masses": {"300 K": [2.0, 2.0, 1.9, 1.3], "600 K": [1.7, 1.7, 1.7, 1.4], "900 K": [1.6, 1.6, 1.5, 1.4]}, "highest_power_factor_over_relaxation_time_1e10_W_per_m_K2_s": {"300 K": 19, "600 K": 36, "900 K": 51}, "doping_at_that_power_factor_per_cm3": {"300 K": 1e+20, "600 K": 3e+20, "900 K": 4e+20}, "seebeck_coefficient_at_that_power_factor_microvolt_per_K": {"300 K": 163, "600 K": 172, "900 K": 172}, "gap_of_these_bands_eV": 0.86}, "structure": {"cell": {"a": 5.705, "b": 5.731, "c": 8.059}, "sites": [["Sr", "4b", 0.25, 0.2464, 0], ["Nb", "4b", 0.25, 0.7353, 0.2469], ["O", "4a", 0, 0, 0.1993], ["O", "4b", 0.25, 0.6947, 0.9823], ["N", "4a", 0, 0, 0.7576]], "relaxed_in": "r²SCAN", "starting_structure": "a calculated one from the Open Quantum Materials Database"}, "ground_state": {"method": "r²SCAN", "program": "dft", "energy_above_hull_meV_per_atom": 10, "magnetic_order": "none"}, "notes_on_the_results": {"notes": ["The undoped crystal's own electrons and holes change the coefficient by 10 μV/K or more up to 10¹⁹ per cm³ at 900 K, and the second set's often at heavier doping and lower temperature too. Those values hang on the gap, and on giving electrons and holes the same relaxation time. r²SCAN usually makes a gap too narrow. HSE06 gives these bands a gap of 1.37 eV.", "The bands have a gap of 0.86 eV, against a gap of 0.86 eV without spin–orbit coupling.", "Within 0.3 eV of their top, the valence bands have maxima at a point near k = (0, 0, 0.38) (2 valleys). Here k is in the reciprocal axes of the conventional cell. Valleys with a barrier of under 15 meV between them count as one.", "The undoped values hang on the gap, and the coefficient above all on the assumption that electrons and holes have the same relaxation time. At 600 K they hold only for a perfect crystal, since a real one's defects can outnumber so few carriers. At 300 K the gap is too wide for the sums to give them.", "The values without an axis are for grains of all orientations side by side. It can conduct under 5% as well along c as it does at best, so the coefficient there is of little use, and a few carriers of the other sign can set it.", "The remaining notes are on the crystal's structure and ground state.", "The crystal's relaxation began in space group C2 with 10 atoms in the primitive cell, and ended within 0.03 Å of the higher symmetry of space group Ima2.", "The crystal lies 10 meV per atom above another structure of this formula, one from OQMD in space group Ima2 too but with its atoms arranged differently.", "At its size, the gap in r²SCAN is typically 20 to 40% too narrow, by our tests, and can be under half the real one."]}, "run_times": {"this_property": ["r²SCAN+SOC single point with band energies, 3 runs (10 atoms, 5×5×5 k-mesh): from 32 s (bands at 91 k-points) to 78 s (bands at 261 k-points) on 16 vCPUs, summing to 2.8 min.", "BoltzTraP2, band interpolation and Boltzmann transport (10 atoms, 12 bands, 590 irreducible k-points): 8 s on 4 vCPUs (Intel Xeon).", "BoltzTraP2, band interpolation and search for valleys (10 atoms, 12 bands, 590 irreducible k-points): 5 s on 4 vCPUs (Intel Xeon).", "Together these used 45 vCPU-minutes."]}}